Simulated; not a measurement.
{"formula": "TiV(PO4)3", "space_group": "R3c", "property": "electric field gradients and quadrupole couplings", "method": {"name": "r²SCAN", "program": "dft", "known_error": "In our tests on 74 crystals, 83 quadrupole couplings of various elements lay typically 10% from the measured ones, and within 25% four times in five, though small ones can be far off."}, "notes": ["The gradients are for atoms at rest. Vzz is the tensor's principal value of largest size. A coupling is the size of eQVzz/h, for the isotope's tabulated quadrupole moment Q (Stone, IAEA, INDC(NDS)-0833, 2021). A site's number counts its element's sites in the structure's order.", "The remaining notes are on the crystal's structure and ground state.", "The gap in r²SCAN is typically 20 to 30% too narrow, by our tests."], "caution": "Some of these results are doubtful; see the notes after them.", "structure": {"cell": {"a": 8.473, "c": 21.513}, "sites": [["Ti", "6a", 0, 0, 0.0005], ["V", "6a", 0, 0, 0.2225], ["P", "18b", 0.0567, 0.3834, 0.2784], ["O", "18b", 0.0215, 0.1936, 0.5539], ["O", "18b", 0.0417, 0.1936, 0.2698], ["O", "18b", 0.1538, 0.4681, 0.6194], ["O", "18b", 0.1751, 0.4681, 0.3362]], "relaxed_in": "r²SCAN", "starting_structure": "a calculated one from the Materials Project"}, "values": {"sites": {"Ti": {"Vzz_1e21_V_per_m2": 1.29, "asymmetry": 0.0, "isotope": "49Ti", "quadrupole_coupling_size_MHz": 7.69, "highest_NQR_line_MHz": 1.65}, "V": {"Vzz_1e21_V_per_m2": 0.78, "asymmetry": 0.0, "Vzz_axis": "along c", "isotope": "51V", "quadrupole_coupling_size_MHz": 0.979, "highest_NQR_line_MHz": 0.21}, "P": {"Vzz_1e21_V_per_m2": 2.04, "asymmetry": 0.96}, "O1": {"Vzz_1e21_V_per_m2": 9.37, "asymmetry": 0.08, "isotope": "17O", "quadrupole_coupling_size_MHz": 5.8, "highest_NQR_line_MHz": 1.74}, "O2": {"Vzz_1e21_V_per_m2": 9.55, "asymmetry": 0.12, "isotope": "17O", "quadrupole_coupling_size_MHz": 5.91, "highest_NQR_line_MHz": 1.77}, "O3": {"Vzz_1e21_V_per_m2": 9.29, "asymmetry": 0.06, "isotope": "17O", "quadrupole_coupling_size_MHz": 5.75, "highest_NQR_line_MHz": 1.72}, "O4": {"Vzz_1e21_V_per_m2": 10.5, "asymmetry": 0.12, "isotope": "17O", "quadrupole_coupling_size_MHz": 6.47, "highest_NQR_line_MHz": 1.94}}}, "ground_state": {"method": "r²SCAN", "program": "dft", "energy_above_hull_meV_per_atom": 34, "magnetic_order": "none"}, "notes_on_the_results": {"notes": ["By Löwdin's projections, V's d orbitals hold 3.07 electrons, and dxy + dx²−y² − (dxz + dyz)/2 − dz² is +0.03, with z along the axis of Vzz. These counts move charge from anions to cations, so they compare only between sites with like neighbours, and to about 0.03 electron. A positive imbalance makes Vzz more positive, but uneven p orbitals, which aren't counted, often outweigh it.", "Where the asymmetry is near 1, Vzz's sign and axis say little."]}, "run_times": {"this_property": ["r²SCAN single point with electric field gradients (34 atoms, 108 k-points): 14 s on 16 vCPUs (AMD EPYC).", "r²SCAN single point (34 atoms, 108 k-points): 22 s on 16 vCPUs (AMD EPYC).", "Together these used 9.6 vCPU-minutes."]}}